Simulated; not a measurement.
{"formula": "Bi12TiO20", "space_group": "I23", "property": "surface energy and band edges", "of": {"face": "(1 0 0)", "terminations": ["2 O (out of Bi2O2), with 2 Bi (out of Bi2O2) at 0.29 Å and 2 O at 1.49 Å beneath it as cut", "2 O, with 2 O (out of Bi2O2) at 0.93 Å, Ti at 1.05 Å, 2 Bi (out of Bi2O2) at 1.22 Å and 2 O at 2.11 Å beneath it as cut"]}, "method": {"name": "r²SCAN on a slab", "program": "dft"}, "notes": ["The cut isn't flat, but goes round some atoms.", "The cut breaks 13.4 Bi–O (2.22 to 2.63 Å) bonds per nm², for the two new faces together.", "The slab's two sides differ, so its energy and stress are their means, and any pair of numbers is in the order of the terminations.", "The slab is bare and stoichiometric. A learned potential (PET-OMat) chose its cut.", "The values leave out spin–orbit coupling.", "The remaining notes are on the crystal's structure and ground state.", "With spin–orbit coupling a gap in r²SCAN is usually too narrow, so it needn't be nearer the real one than the gap without."], "caution": "Some of these results are doubtful; see the notes after them.", "structure": {"cell": {"a": 10.216}, "sites": [["Bi", "24f", 0.0159, 0.1769, 0.3189], ["Ti", "2a", 0, 0, 0], ["O", "8c", 0.1932, 0.1932, 0.1932], ["O", "8c", 0.3967, 0.3967, 0.3967], ["O", "24f", 0.0125, 0.3667, 0.7479]], "relaxed_in": "r²SCAN", "starting_structure": "a calculated one from the Materials Project", "slab": {"atoms": 99, "thickness_A": 15.3, "surface_cell": {"a": 10.22, "b": 10.22, "gamma": 90.0}}}, "values": {"mean_surface_energy_J_per_m2": null, "ionisation_energy_eV": null, "electron_affinity_eV": null}, "ground_state": {"method": "r²SCAN", "program": "dft", "energy_above_hull_meV_per_atom": 0, "magnetic_order": "none"}, "notes_on_the_results": {"notes": ["As cut, the slab has an electric field inside, from a polar cut or from charge that passes between its sides, and it wasn't relaxed. Another termination of this face needn't have one. Such a field tilts a slab's levels, and makes its energy depend on its thickness. So its figures are unreliable, and none is given as a value.", "The remaining notes are on the crystal's structure and ground state.", "The ground state's band edges weren't searched for again with spin–orbit coupling, so its gap with that may be too wide.", "Without spin–orbit coupling, a wide gap in r²SCAN of an oxide of Bi is typically within about 10% of the measured edge of absorption."], "on_the_method": {"known_error": "None applies, since it gives no value."}}, "run_times": {"this_property": ["The learned potential PET-OMat, first guess at the structure, which DFT may not use (33 atoms): 10 s on 4 vCPUs (AMD EPYC).", "The learned potential PET-OMat, screening and relaxations of candidate slabs, 6 runs: from 9 s (at most 128 atoms) to 8.4 min (at most 200 atoms, 5 faces) on 16 vCPUs, summing to 20 min.", "r²SCAN relaxation in a fixed cell, 6 runs (cell with vacuum): from 32 s (66 atoms, 4 k-points, 7 steps) to 2.9 min (198 atoms, 2 k-points, 8 steps) on 16 vCPUs, summing to 9.7 min.", "r²SCAN single point, 18 runs: from 17 s (66 atoms, 4 k-points, cell with vacuum) to 16 min (165 atoms, 28 k-points, cell with vacuum) on 16 vCPUs, summing to 66 min.", "r²SCAN single point, 4 runs (33 atoms): from 32 s (32 k-points) to 63 s (36 k-points) on 4 vCPUs (AMD EPYC), summing to 3.3 min.", "r²SCAN single point with band energies, 3 runs (cell with vacuum): from 2.0 min (99 atoms, 4 k-points, bands at 14 k-points) to 15 min (198 atoms, 4 k-points, bands at 10 k-points) on 16 vCPUs, summing to 19 min.", "r²SCAN single point with band energies (33 atoms, 3×3×3 k-mesh, bands at 1 k-point): 19 s on 4 vCPUs (AMD EPYC).", "HSE06 single point with band energies (33 atoms, 3×3×3 k-mesh, bands at 2 k-points): 1.7 min on 16 vCPUs (AMD EPYC).", "HSE06 single point (132 atoms, 2 k-points, cell with vacuum): 2.5 h on 32 vCPUs (Intel Xeon).", "HSE06 single point, 2 runs (66 atoms, 4 k-points, cell with vacuum): 36 to 61 min each on 16 vCPUs (AMD EPYC).", "Together these used 136 vCPU-hours.", "These runs were for 6 cuts of its faces together."]}}